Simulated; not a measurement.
{"formula": "RbLiBe2Cl6", "space_group": "R-3", "property": "band gap", "method": {"name": "HSE06, without phonons or spin–orbit coupling, but for the values that name the coupling", "program": "dft"}, "notes": ["Coordinates of k are in the reciprocal axes of the conventional cell."], "structure": {"cell": {"a": 6.505, "c": 20.875}, "sites": [["Rb", "3a", 0, 0, 0], ["Li", "3b", 0, 0, 0.5], ["Be", "6c", 0, 0, 0.2356], ["Cl", "18f", 0.0137, 0.4036, 0.9062]], "relaxed_in": "r²SCAN+rVV10", "starting_structure": "a calculated one from the Alexandria database"}, "values": {"band_gap_eV": 7.15, "gap_type": "indirect", "valence_top_at": "zone-boundary point k = (0.5, 0, 0.5)", "conduction_bottom_at": "Γ", "least_direct_gap_eV": 7.24, "least_direct_gap_at": "Γ", "band_gap_with_spin_orbit_eV": 7.14}, "ground_state": {"method": "r²SCAN+rVV10", "program": "dft", "energy_above_hull_meV_per_atom": 75, "band_gap_eV": 6.32, "magnetic_order": "none"}, "notes_on_the_results": {"notes": ["The gap with spin–orbit coupling is HSE06's, less the 0.01 eV that the coupling takes from the gap in r²SCAN on this structure."], "on_the_method": {"known_error": "In our tests on 19 halides to which it gave over 6 eV, HSE06 was 2 eV narrower than the measured gap on average."}}, "run_times": {"this_property": ["HSE06 single point with band energies (10 atoms, 25 k-points, bands at 3 k-points): 12 s on 16 vCPUs (Intel Xeon).", "r²SCAN single point, 2 runs (10 atoms): 6 s (50 k-points) and 19 s (196 k-points) on 4 vCPUs (Intel Xeon).", "r²SCAN single point with band energies, 2 runs (10 atoms, 50 k-points): 8 s (bands at 13 k-points) and 15 s (bands at 37 k-points) on 4 vCPUs (Intel Xeon).", "r²SCAN+SOC single point with band energies (10 atoms, 50 k-points, with a search for the band edges over many further k-points): 6 s on 16 vCPUs (Intel Xeon).", "Together these used 8.0 vCPU-minutes.", "Of these, the runs added for a study of the band edges with spin–orbit coupling (methods run: r²SCAN, r²SCAN+SOC) used 4.8 vCPU-minutes.", "A calculation may also rest on runs that weren't added for it."]}}